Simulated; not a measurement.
{"material": "amorphous Si₉₄B₆ oxynitride with 76% N", "family": "silicate glasses and oxynitrides", "design": {"base": "Si", "second": "B", "second_percent": 6, "third": null, "third_percent": 0, "fourth": null, "fourth_percent": 0, "nitrogen": 76}, "nominal_atomic_percent": {"B": 2.47, "N": 44.69, "O": 14.11, "Si": 38.72}, "method": "One cell of this glass, which learned potentials quenched from the melt and DFT then relaxed. One cell's values scatter about the glass's. Springs kept the hot anions from pairing. So fast a quench leaves more disorder than a real glass has, and the composition may really crystallise or unmix. VASP then calculated the cells in r²SCAN+rVV10 at one k-point, without spin. A cell counts as relaxed if no force is over 0.15 eV/Å. A learned potential proposes how the ions follow a strain or a field, and directions in which it slides are pinned. That can leave one cell's modulus a fifth too high. The moduli are Voigt's averages, an upper bound. Neighbours are counted within 1.32 times the cation's usual distance to its three nearest anions, and their means are over the cations. The mean bond length averages each kind of bond's median. The formation energy is from the elements' crystals and molecules, whose runs had their own cutoff and k-meshes, with no correction. The electrons' responses are plain r²SCAN's. The spectrum is of independent electrons on a finer mesh, with the empty bands raised by HSE06's shift. Tauc's line is fitted where α is 30,000 to 200,000 per cm, and no gap is given where it ends well below the cells' lowest transitions. The index is at 633 nm, from ε∞ in a finite field, with that spectrum's dispersion.", "check_against_measurements": {"summary": "Against measurements on dense films and bulk glasses of oxides and oxynitrides, this method's mean error, and its root-mean-square error in a change, were: density 1% low and 5% (45 cases); Young's modulus 18% low and 21% (29 cases); index 1% high and 3% (34 cases); dielectric constant κ 3% low and 37% (76 cases); Tauc gap 13% low and 23% (31 cases, and 1 with no value). Over amorphous materials of all sorts, they were 1% high and 2% for 50 bond lengths, and 1% high and 13% for 53 coordination numbers. No formation energy or thermal conductivity was compared.", "properties": {"density": {"bar": "met", "least_change_taken_as_resolved": "12%"}, "Young's modulus": {"bar": "missed, with an error in a change of 21% (23% among films), against a bar of 11% and 64% for predicting no change", "least_change_taken_as_resolved": "26%"}, "refractive index": {"bar": "missed, with an error in a change of 4.1% among films, against a bar of 3.5% and 19% for predicting no change", "least_change_taken_as_resolved": "7%"}, "dielectric constant κ": {"bar": "missed, with an error in a change of 37% (45% among films), against a bar of 15% and 90% for predicting no change", "least_change_taken_as_resolved": "45%"}, "Tauc gap": {"bar": "missed, with an error in a change of 23%, against a bar of 9% and 39% for predicting no change", "least_change_taken_as_resolved": "26%"}, "mean bond length": {"bar": "missed, with an error in a change of 2.7% among films, against a bar of 2% and 22% for predicting no change", "least_change_taken_as_resolved": "4%"}, "mean coordination number": {"bar": "missed, with an error in a change of 13% (15% among films), against a bar of 10% and 69% for predicting no change", "least_change_taken_as_resolved": "17%"}}}, "caution": "Some of these results are doubtful; see the notes after them.", "atoms_in_the_cell": {"B": 3, "N": 43, "O": 14, "Si": 37}, "density_g_per_cm3": 2.851, "youngs_modulus_gpa": 207.126, "mean_coordination": 3.925, "mean_bond_length_angstrom": 1.7, "formation_energy_ev_per_atom": -1.441, "bulk_modulus_gpa": 145.72, "shear_modulus_gpa": 81.991, "failures": [], "structure_from_the_learned_potential": {"cubic_cell_side_angstrom": 10.345, "positions_angstrom": {"B": [[5.114, 10.213, 6.044], [1.431, 8.945, 1.792], [7.226, 2.929, 0.712]], "N": [[9.016, 0.616, 9.715], [5.109, 4.938, 9.831], [4.556, 5.27, 4.658], [1.12, 2.033, 9.983], [10.096, 10.241, 5.276], [3.624, 9.164, 7.949], [2.998, 3.503, 5.562], [8.729, 8.213, 9.581], [2.511, 4.555, 0.228], [8.545, 3.85, 7.554], [8.864, 3.746, 3.512], [2.352, 9.668, 2.77], [3.441, 7.462, 3.975], [7.13, 1.597, 7.993], [2.212, 0.917, 6.241], [6.868, 5.572, 2.866], [3.473, 0.76, 0.845], [6.154, 9.548, 6.838], [3.126, 4.608, 7.891], [3.682, 6.717, 6.508], [0.518, 7.68, 4.435], [0.527, 3.326, 1.839], [4.863, 1.29, 6.18], [1.385, 7.556, 2.139], [4.288, 5.844, 2.018], [6.52, 1.771, 0.376], [1.398, 10.328, 8.854], [8.682, 8.24, 6.532], [10.092, 1.688, 7.323], [1.72, 5.243, 3.755], [7.514, 9.638, 4.285], [0.683, 9.767, 0.895], [1.423, 8.596, 6.799], [4.532, 2.248, 8.935], [6.295, 9.665, 9.546], [5.558, 3.928, 7.256], [7.291, 4.794, 5.437], [0.677, 2.502, 4.572], [7.93, 3.991, 0.902], [7.922, 9.344, 1.421], [8.156, 1.866, 5.448], [0.527, 4.489, 9.163], [6.509, 7.001, 0.457]], "O": [[5.908, 8.058, 2.718], [0.595, 4.58, 6.305], [2.15, 6.86, 8.857], [5.269, 7.437, 8.563], [4.515, 3.139, 1.296], [9.801, 6.295, 7.74], [9.219, 1.168, 3.048], [5.374, 0.091, 2.571], [9.507, 6.011, 2.35], [7.242, 6.069, 8.182], [3.543, 1.453, 3.776], [4.356, 9.378, 5.256], [6.144, 7.463, 5.335], [6.24, 3.185, 3.918]], "Si": [[6.002, 6.276, 9.385], [7.187, 8.686, 5.741], [4.728, 1.868, 0.283], [1.023, 3.578, 0.316], [0.007, 8.593, 5.79], [9.388, 9.594, 0.374], [10.063, 4.675, 7.694], [5.57, 2.102, 7.511], [7.235, 8.491, 0.098], [0.609, 1.295, 5.807], [3.814, 4.93, 6.278], [8.73, 0.508, 4.46], [1.873, 0.57, 0.088], [2.23, 10.028, 7.433], [7.153, 4.715, 7.086], [4.45, 3.942, 8.627], [6.707, 9.468, 2.738], [2.067, 5.243, 9.07], [4.056, 4.641, 0.866], [5.875, 6.613, 2.011], [8.758, 7.431, 8.072], [8.486, 2.188, 7.101], [3.379, 5.828, 3.515], [5.311, 9.032, 8.257], [0.144, 1.181, 8.883], [1.445, 3.994, 5.007], [7.297, 0.792, 9.5], [8.35, 4.835, 2.312], [2.023, 8.258, 3.651], [2.703, 7.663, 7.556], [7.729, 3.272, 4.621], [0.504, 6.462, 3.124], [3.711, 0.36, 2.571], [10.09, 2.63, 3.071], [3.4, 1.842, 5.354], [4.494, 7.675, 5.27], [6.087, 4.822, 4.188]]}}, "structure_relaxed_by_dft": {"cubic_cell_side_angstrom": 10.339, "positions_angstrom": {"B": [[5.109, 10.21, 6.032], [1.437, 8.94, 1.796], [7.216, 2.942, 0.717]], "N": [[9.021, 0.622, 9.713], [5.098, 4.932, 9.827], [4.555, 5.276, 4.671], [1.151, 2.038, 9.965], [10.091, 10.235, 5.267], [3.623, 9.158, 7.942], [2.996, 3.508, 5.552], [8.729, 8.207, 9.585], [2.504, 4.562, 0.229], [8.537, 3.84, 7.551], [8.851, 3.737, 3.507], [2.358, 9.661, 2.779], [3.441, 7.45, 3.98], [7.13, 1.594, 7.989], [2.213, 0.919, 6.235], [6.864, 5.575, 2.871], [3.476, 0.745, 0.847], [6.145, 9.547, 6.836], [3.121, 4.595, 7.892], [3.685, 6.708, 6.512], [0.499, 7.669, 4.424], [0.505, 3.332, 1.828], [4.862, 1.293, 6.171], [1.402, 7.549, 2.147], [4.29, 5.842, 2.021], [6.524, 1.771, 0.389], [1.396, 10.311, 8.848], [8.679, 8.245, 6.531], [10.09, 1.684, 7.318], [1.714, 5.242, 3.756], [7.51, 9.628, 4.281], [0.689, 9.757, 0.902], [1.434, 8.594, 6.775], [4.54, 2.233, 8.935], [6.3, 9.666, 9.544], [5.555, 3.921, 7.263], [7.279, 4.777, 5.438], [0.673, 2.499, 4.563], [7.909, 4.018, 0.881], [7.921, 9.343, 1.421], [8.15, 1.859, 5.443], [0.527, 4.48, 9.154], [6.511, 6.987, 0.457]], "O": [[5.892, 8.065, 2.707], [0.597, 4.579, 6.298], [2.136, 6.859, 8.841], [5.271, 7.438, 8.569], [4.493, 3.132, 1.293], [9.785, 6.284, 7.733], [9.21, 1.163, 3.037], [5.376, 0.11, 2.57], [9.493, 6.01, 2.345], [7.223, 6.059, 8.171], [3.54, 1.469, 3.771], [4.357, 9.37, 5.241], [6.15, 7.455, 5.333], [6.226, 3.18, 3.907]], "Si": [[5.995, 6.264, 9.38], [7.179, 8.689, 5.743], [4.733, 1.856, 0.292], [1.026, 3.574, 0.314], [0.011, 8.588, 5.774], [9.389, 9.589, 0.375], [10.053, 4.664, 7.686], [5.572, 2.095, 7.505], [7.226, 8.483, 0.104], [0.609, 1.295, 5.801], [3.809, 4.926, 6.286], [8.722, 0.505, 4.452], [1.879, 0.562, 0.087], [2.231, 10.026, 7.428], [7.148, 4.706, 7.085], [4.44, 3.928, 8.63], [6.703, 9.469, 2.738], [2.061, 5.243, 9.061], [4.051, 4.642, 0.869], [5.874, 6.613, 2.012], [8.771, 7.442, 8.065], [8.483, 2.179, 7.096], [3.374, 5.821, 3.516], [5.31, 9.033, 8.259], [0.154, 1.184, 8.878], [1.442, 3.988, 4.995], [7.304, 0.801, 9.499], [8.339, 4.83, 2.31], [2.029, 8.252, 3.666], [2.706, 7.661, 7.544], [7.716, 3.261, 4.616], [0.501, 6.46, 3.114], [3.709, 0.363, 2.58], [10.079, 2.627, 3.063], [3.399, 1.851, 5.352], [4.497, 7.661, 5.268], [6.077, 4.821, 4.186]]}}, "notes_on_the_results": {"known_limit": "Over the 6 cells of amorphous Si₉₄B₆ oxynitride with 76% N, 3 of the 15 B atoms have only two neighbours. The learned potential's fast quench often leaves such atoms, so boron's coordination here, and the properties that depend on it, needn't be a real glass's."}, "run_times": ["melt and quench on the learned potential PET-MAD-S 1.6 (with VASP's single points, to correct its pressure), 6 runs (97 to 102 atoms): 3,613 to 8,077 s each on 4 vCPUs (AMD EPYC, Intel Xeon).", "r²SCAN+rVV10 relaxation in VASP, 6 runs (97 to 102 atoms): 187 to 370 s each on 16 vCPUs (AMD EPYC).", "r²SCAN response to a field in VASP, 4 runs (97 to 102 atoms): 851 to 1,135 s each on 16 vCPUs (AMD EPYC).", "r²SCAN+rVV10 force constants in VASP, 4 runs (97 to 102 atoms): 332 to 491 s each on 16 vCPUs (AMD EPYC, Intel Xeon).", "r²SCAN+rVV10 elastic constants in VASP, 6 runs (97 to 102 atoms): 403 to 699 s each on 16 vCPUs (AMD EPYC, Intel Xeon).", "HSE06 levels in VASP, 4 runs (97 to 102 atoms): 95 to 148 s each on 16 vCPUs (AMD EPYC).", "r²SCAN optical spectrum in VASP, 4 runs (97 to 102 atoms): 318 to 503 s each on 16 vCPUs (AMD EPYC)."]}